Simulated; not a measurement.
{"formula": "Zr2Mo3Mn", "space_group": "R-3m", "property": "plasma frequency and Fermi velocity", "method": {"name": "r²SCAN", "program": "The DFT code and BoltzTraP2 26.3.1", "known_error": "In our tests on 28 metals, its plasma frequencies missed the measured ones by 13% in the median and were mostly too high, most of all in the magnets Fe and FeSn, at 1.7 and 2.6 times the measured."}, "notes": ["BoltzTraP2 interpolated the bands from 290 irreducible k-points. The sums over the Fermi surface are at 300 K, without spin–orbit coupling. The plasma frequency is Drude's, unscreened. All electrons are taken to have one mean free path λ, which isn't calculated. Correlations that make electrons heavier are left out.", "These are the figures of the magnetic order that is given, and can change much with that order.", "The remaining notes are on the crystal's structure and ground state.", "r²SCAN can give a metal moments that are too large, or that the real one lacks, and can choose the wrong order."], "structure": {"cell": {"a": 5.256, "c": 13.33}, "sites": [["Zr", "6c", 0, 0, 0.375], ["Mo", "9d", 0.5, 0, 0.5], ["Mn", "3a", 0, 0, 0]], "relaxed_in": "r²SCAN", "starting_structure": "a calculated one from the Alexandria database"}, "values": {"plasma_frequency_eV": 3.79, "rms_fermi_velocity_1e5_m_per_s": 3.79, "resistivity_times_mean_free_path_1e-16_ohm_m2": 14.1, "lowest_plasma_frequency_eV": 2.33, "highest_plasma_frequency_eV": 4.34, "resistivity_times_mean_free_path_along_best_axis_1e-16_ohm_m2": 10.9, "resistivity_times_mean_free_path_along_worst_axis_1e-16_ohm_m2": 33.7}, "ground_state": {"method": "r²SCAN", "program": "dft", "energy_above_hull_meV_per_atom": 25, "magnetic_order": "antiferromagnetic"}, "notes_on_the_results": {"notes": ["The plasma frequency is 4.34 eV in the ab plane and 2.33 along c, with a root mean square of 3.79. On their own k-mesh, these sums have 0.68 states per eV and atom at the Fermi level.", "The resistivity times λ is 10.9 × 10⁻¹⁶ Ω m² in the ab plane and 33.7 along c, with a harmonic mean of 14.1."]}, "run_times": {"this_property": ["r²SCAN single point with band energies, 5 runs (12 atoms, 500 k-points, spin-polarised): from 22 s (bands at 48 k-points) to 54 s (bands at 320 k-points) on 16 vCPUs (AMD EPYC), summing to 3.2 min.", "BoltzTraP2, band interpolation and Boltzmann transport, 3 runs (12 atoms, 18 bands): from 5 s (48 irreducible k-points) to 5 s (290 irreducible k-points) on 4 vCPUs (AMD EPYC), summing to 15 s.", "Together these used 52 vCPU-minutes."]}}